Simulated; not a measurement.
{"formula": "LiAg2ScF6", "space_group": "P2_1/c", "property": "refractive index and optical absorption", "method": {"name": "r²SCAN by independent particles, moved to HSE06's gap, without excitons, local fields, phonons or spin–orbit coupling", "program": "dft", "known_error": "In our tests on 54 crystals with direct gaps over 1.2 eV, it missed the refractive index measured below the gap by 3% on average, while Abbe numbers were about a quarter too high, and absorption near the edge was often only half the measured."}, "notes": ["The onsets rest on HSE06's gap, which is too narrow in such halides, and leave out excitons, which lower a real edge and so take back part of that error. In our tests on five, that gap lay from 1.5 eV under the measured edge of absorption to 0.3 above it.", "The remaining notes are on the crystal's structure and ground state.", "r²SCAN puts Cu's and Ag's filled d levels too high, so such a compound's gap is typically 1 to 2 eV too narrow, and can close."], "caution": "Some of these results are doubtful; see the notes after them.", "structure": {"cell": {"a": 5.58, "b": 5.622, "c": 9.65, "beta": 125.07}, "sites": [["Li", "2a", 0, 0, 0], ["Ag", "4e", 0.2414, 0.0317, 0.7499], ["Sc", "2d", 0.5, 0, 0.5], ["F", "4e", 0.1757, 0.214, 0.4607], ["F", "4e", 0.2461, 0.7153, 0.4585], ["F", "4e", 0.3287, 0.0164, 0.2505]], "relaxed_in": "r²SCAN", "starting_structure": "a calculated one from the Alexandria database"}, "values": {"refractive_index_at_long_wavelengths": 1.62, "electronic_permittivity": 2.62, "refractive_index_at_589_nm": 1.63, "birefringence_at_long_wavelengths": 0.003, "birefringence_at_589_nm": 0.003, "abbe_number": 60, "onset_of_direct_absorption_at_1_per_μm_eV": 5.21, "onset_above_band_gap_eV": 0.74, "onset_of_direct_absorption_at_10_per_μm_eV": 7.03, "direct_absorption_at_589_nm_per_μm": 0, "efficiency_of_an_ideal_solar_cell_0.5_μm_thick_by_direct_absorption_percent": 0.0}, "ground_state": {"method": "r²SCAN", "program": "dft", "energy_above_hull_meV_per_atom": 5, "magnetic_order": "none"}, "notes_on_the_results": {"notes": ["Every transition is moved up by 1.52 eV, which makes the least direct gap 4.50 eV, as in HSE06. The band gap in HSE06 is 4.46 eV, and without phonons nothing is absorbed between the two.", "The transition across r²SCAN's least direct gap, at Γ, is forbidden or nearly so: its Kane energy 2|p|²/m is under 0.01 eV. The first transition at that point whose mean Kane energy is 1 eV or more lies 2.55 eV higher.", "Direct absorption that is under 1 per μm, but can still matter in a thick piece, begins at the least direct gap of 4.50 eV.", "Some polarisation reaches 1 per μm at 5.17 eV, and at 5.26 eV all of them do, a spread of 0.09 eV. The first polarisation lies at 11° from a and the last nearly perpendicular to the ab plane, 88° apart.", "Up to 11 eV, the mean ε₂, smoothed by 0.1 eV, has peaks of 1.3 at 7.2 eV and 2.8 at 10.3 eV.", "Spin–orbit coupling, which is left out, narrows the least direct gap by 0.15 eV, and may move the onsets by as much."]}, "run_times": {"this_property": ["HSE06 single point with band energies (20 atoms, 32 k-points, bands at 1 k-point): 35 s on 16 vCPUs (Intel Xeon).", "r²SCAN single point with independent-particle optics (20 atoms, 72 k-points, 36-point k-mesh for the optics, 160 bands, k·p interpolation between the k-points): 76 s on 4 vCPUs (Intel Xeon).", "r²SCAN single point with independent-particle optics (20 atoms, 72 k-points, 1 k-point for the optics, 41 empty bands): 33 s on 4 vCPUs (Intel Xeon).", "Together these used 17 vCPU-minutes."]}}